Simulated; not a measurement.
{"material": "monolayer MoTe₂ on Nb(100)", "family": "contacts to monolayer semiconductors", "design": {"channel": "MoTe2", "contact": "Nb", "face": "(100)"}, "system": "monolayer MoTe₂ on Nb(100)", "channel": "MoTe₂", "contact": "Nb", "contact_structure": "bcc", "contact_face": "(100)", "method": "One unstrained sheet on a slab of the contact, relaxed in r²SCAN+rVV10 by our DFT code, with 0.1 eV of Gaussian smearing, from a structure that the learned potential PET-MAD had chosen and relaxed. The free sheet's HSE06 band edges, with spin–orbit shifts from r²SCAN in VASP, are placed by the electrostatic potential at the sheet's innermost atoms. The values are the cells' weighted mean.", "check_against_measurements": {"summary": "Against published spectra of 18 monolayers on clean conductors (such as those of Bruix et al.), hole barriers were 0.20 eV off (root mean square, and 0.64 at worst), and the change from one channel to another 0.13 eV off, while three monolayer transistors' electron barriers (Xing et al. and Liu et al.) were 0.16 to 0.63 eV under the calculated ones. The change from one contact to another is much less sure: in those spectra it was 0.23 eV off, no better than predicting no change (0.20), and in devices, mostly of thicker flakes that were calculated as one sheet, it was 0.34 eV off against 0.42, a gain that rests on one laboratory's series, with only 5 of 14 large calculated changes measured at half their size or more. One more measured contact gave no result, as its relaxation didn't settle. A later comparison, with one spectrum each of MoSSe, WSSe, PtTe₂, phosphorene, arsenene and PbI₂ (such as that of Sakano et al.), was worse: their hole barriers were 0.38 eV off (0.73 for phosphorene), and a change of channel 0.41 eV, against 0.73 for predicting none. Beyond those, only the dichalcogenides of Mo and W, PtSe₂, InSe and GaSe were compared. The other properties, the metallic compounds and most of the other contacts weren't.", "properties": {"electron barrier": {"bar": "missed, with an error of 0.23 eV in a change of contact in spectra, against 0.20 for predicting no change, though it met the bar in devices and, over all the spectra, for a change of channel", "least_change_taken_as_resolved": "0.45 eV"}, "hole barrier": {"bar": "missed, with an error of 0.23 eV in a change of contact in spectra, against 0.20 for predicting no change, though it met the bar in devices and, over all the spectra, for a change of channel", "least_change_taken_as_resolved": "0.45 eV"}}, "failed": {"a barrier's change between two contacts, against spectra": "an error in a change of 0.23 eV, against a bar of 0.40 and 0.20 for predicting no change, though it beat that against devices"}}, "limits": "This is an ideal, clean and static contact to an undoped sheet, unlike a metal that is evaporated straight onto one. The free sheet's edges are moved rigidly, which leaves out the contact's screening of the gap and the mixing of their states. Barriers read from transistors can be far lower. Only pure Fe, Co and Ni have spin, and no charge density wave is looked for, though a contact's free top layer can relax into one. The sheet can shift one thin slab's work function by up to about 0.3 eV.", "caution": "Some of these results are doubtful; see the notes after them.", "definitions": "The electron barrier is the sheet's conduction edge less the Fermi level, and the hole barrier the Fermi level less its valence edge. The spacing is between the two facing planes of atoms. The work of separation parts the two without letting either relax.", "free_sheet": {"structure": "2H", "lattice_A": [3.539, 3.539], "ionisation_energy_eV": 5.079, "electron_affinity_eV": 3.703}, "values": {"electron_barrier_eV": 0.644, "hole_barrier_eV": 0.732, "work_function_of_slab_underside_eV": 3.652, "vacuum_level_change_on_adding_sheet_eV": 0.627, "rigid_work_of_separation_J_per_m2": 1.951, "spacing_between_outer_planes_A": 2.527}, "cells": [{"contact_thickness": "5 planes", "contact_strains": [0.0343, -0.0341], "area_A2": 130.14, "weight": 0.5, "values": {"electron_barrier_eV": 0.657, "hole_barrier_eV": 0.719, "work_function_of_slab_underside_eV": 3.64, "vacuum_level_change_on_adding_sheet_eV": 0.653, "rigid_work_of_separation_J_per_m2": 1.913, "spacing_between_outer_planes_A": 2.535}, "largest_force_eV_per_A": 0.029, "structure_from_learned_potential": {"cell_A": [[-10.616, 0.0, 0.0], [3.539, -12.259, 0.0], [0.0, 0.0, 26.639]], "symbols": ["Mo", "Te", "Te", "Mo", "Te", "Te", "Mo", "Te", "Te", "Mo", "Te", "Te", "Mo", "Te", "Te", "Mo", "Te", "Te", "Mo", "Te", "Te", "Mo", "Te", "Te", "Mo", "Te", "Te", "Mo", "Te", "Te", "Mo", "Te", "Te", "Mo", "Te", "Te", "Nb", "Nb", "Nb", "Nb", "Nb", "Nb", "Nb", "Nb", "Nb", "Nb", "Nb", "Nb", "Nb", "Nb", "Nb", "Nb", "Nb", "Nb", "Nb", "Nb", "Nb", "Nb", "Nb", "Nb", "Nb", "Nb", "Nb", "Nb", "Nb", "Nb", "Nb", "Nb", "Nb", "Nb", "Nb", "Nb", "Nb", "Nb", "Nb", "Nb", "Nb", "Nb", "Nb", "Nb", "Nb", "Nb", "Nb", "Nb", "Nb", "Nb", "Nb", "Nb", "Nb", "Nb", "Nb", "Nb", "Nb", "Nb", "Nb", "Nb"], "positions_A": [[-11.348, -13.956, 17.744], [-11.222, -11.974, 19.585], [-11.128, -11.915, 15.904], [-12.852, -10.896, 17.743], [-13.006, -8.863, 19.462], [-13.15, -9.156, 14.953], [-14.762, -7.862, 17.669], [-14.718, -5.891, 19.477], [-14.646, -5.924, 15.645], [-7.518, -13.961, 17.824], [-7.618, -11.949, 19.64], [-7.639, -11.96, 16.024], [-9.418, -10.972, 17.822], [-9.466, -8.888, 19.57], [-9.539, -9.006, 15.896], [-11.206, -7.874, 17.756], [-11.214, -5.881, 19.547], [-11.147, -5.942, 15.763], [-12.948, -5.041, 17.668], [-12.991, -2.857, 19.408], [-12.948, -2.734, 16.097], [-4.087, -14.218, 17.775], [-4.06, -12.016, 19.467], [-4.1, -12.022, 16.118], [-5.926, -10.88, 17.803], [-5.866, -8.831, 19.533], [-5.985, -8.952, 15.883], [-7.707, -7.988, 17.74], [-7.605, -5.811, 19.38], [-7.648, -5.843, 16.023], [-9.549, -4.785, 17.729], [-9.407, -2.845, 19.622], [-9.44, -2.766, 15.956], [-5.697, -4.758, 17.638], [-5.842, -2.864, 19.575], [-5.869, -2.753, 15.823], [-6.46, -2.008, 13.208], [-3.214, -1.185, 13.494], [-0.059, 0.059, 13.238], [-5.758, -5.023, 13.639], [-2.33, -4.287, 13.63], [0.88, -3.09, 13.212], [-4.69, -7.992, 13.521], [-1.458, -7.091, 13.31], [1.667, -6.077, 13.446], [-3.819, -11.217, 13.339], [-0.425, -10.254, 13.463], [2.725, -9.077, 13.474], [-1.716, -12.252, 11.86], [1.501, -11.244, 11.849], [-5.884, -10.17, 11.856], [-4.41, -3.108, 11.912], [-1.212, -2.071, 11.858], [-8.576, -1.01, 11.793], [-3.575, -6.103, 11.848], [-0.312, -5.1, 11.773], [-7.675, -4.098, 11.826], [-2.634, -9.188, 11.833], [0.623, -8.168, 11.849], [-6.798, -7.111, 11.904], [-0.59, -10.216, 10.166], [2.654, -9.194, 10.166], [-4.718, -8.172, 10.166], [-3.244, -1.022, 10.166], [0.0, 0.0, 10.166], [-3.834, -11.237, 10.166], [-2.359, -4.086, 10.166], [0.885, -3.065, 10.166], [-6.488, -2.043, 10.166], [-1.474, -7.151, 10.166], [1.769, -6.129, 10.166], [-5.603, -5.108, 10.166], [0.59, -8.172, 8.475], [-6.783, -7.151, 8.475], [-3.539, -6.129, 8.475], [1.474, -11.237, 8.475], [-5.898, -10.216, 8.475], [-2.654, -9.194, 8.475], [-1.18, -2.043, 8.475], [-8.552, -1.022, 8.475], [-5.308, 0.0, 8.475], [-0.295, -5.108, 8.475], [-7.667, -4.086, 8.475], [-4.424, -3.065, 8.475], [1.769, -6.129, 7.0], [-5.603, -5.108, 7.0], [-2.359, -4.086, 7.0], [2.654, -9.194, 7.0], [-4.718, -8.172, 7.0], [-1.474, -7.151, 7.0], [0.0, 0.0, 7.0], [-3.834, -11.237, 7.0], [-0.59, -10.216, 7.0], [0.885, -3.065, 7.0], [-6.488, -2.043, 7.0], [-3.244, -1.022, 7.0]]}, "structure_after_dft": {"cell_A": [[-10.616, 0.0, 0.0], [3.539, -12.259, 0.0], [0.0, 0.0, 26.639]], "symbols": ["Mo", "Te", "Te", "Mo", "Te", "Te", "Mo", "Te", "Te", "Mo", "Te", "Te", "Mo", "Te", "Te", "Mo", "Te", "Te", "Mo", "Te", "Te", "Mo", "Te", "Te", "Mo", "Te", "Te", "Mo", "Te", "Te", "Mo", "Te", "Te", "Mo", "Te", "Te", "Nb", "Nb", "Nb", "Nb", "Nb", "Nb", "Nb", "Nb", "Nb", "Nb", "Nb", "Nb", "Nb", "Nb", "Nb", "Nb", "Nb", "Nb", "Nb", "Nb", "Nb", "Nb", "Nb", "Nb", "Nb", "Nb", "Nb", "Nb", "Nb", "Nb", "Nb", "Nb", "Nb", "Nb", "Nb", "Nb", "Nb", "Nb", "Nb", "Nb", "Nb", "Nb", "Nb", "Nb", "Nb", "Nb", "Nb", "Nb", "Nb", "Nb", "Nb", "Nb", "Nb", "Nb", "Nb", "Nb", "Nb", "Nb", "Nb", "Nb"], "positions_A": [[-11.353, -14.277, 17.768], [-11.382, -12.258, 19.603], [-11.317, -12.159, 15.937], [-12.96, -11.027, 17.825], [-13.241, -9.144, 19.696], [-13.225, -9.198, 14.763], [-14.954, -8.153, 17.838], [-14.996, -6.114, 19.568], [-14.977, -6.16, 15.904], [-7.829, -14.312, 17.81], [-7.791, -12.251, 19.603], [-7.825, -12.245, 16.043], [-9.59, -11.225, 17.84], [-9.632, -9.179, 19.621], [-9.691, -9.291, 15.909], [-11.467, -8.46, 17.825], [-11.456, -6.223, 19.468], [-11.477, -6.307, 16.052], [-13.277, -5.105, 17.751], [-13.165, -3.087, 19.57], [-13.13, -3.018, 15.967], [-4.332, -14.302, 17.764], [-4.215, -12.194, 19.504], [-4.185, -12.128, 16.056], [-6.063, -11.147, 17.8], [-6.111, -9.135, 19.589], [-6.103, -9.171, 15.939], [-7.897, -8.181, 17.769], [-7.895, -6.124, 19.535], [-7.924, -6.138, 15.976], [-9.657, -5.082, 17.761], [-9.606, -3.072, 19.594], [-9.645, -3.039, 15.985], [-6.118, -5.117, 17.738], [-6.08, -3.052, 19.524], [-6.061, -3.023, 15.97], [-6.552, -2.107, 13.31], [-3.247, -1.065, 13.408], [0.05, 0.148, 13.289], [-5.572, -5.028, 13.509], [-2.313, -3.995, 13.273], [0.894, -3.05, 13.161], [-4.822, -8.021, 13.432], [-1.401, -7.081, 13.251], [1.688, -6.25, 13.313], [-3.868, -11.31, 13.263], [-0.446, -10.344, 13.36], [2.708, -9.111, 13.518], [-1.776, -12.28, 11.818], [1.507, -11.25, 11.822], [-5.885, -10.176, 11.82], [-4.43, -3.065, 11.817], [-1.17, -2.007, 11.799], [-8.569, -1.021, 11.752], [-3.534, -6.104, 11.834], [-0.285, -5.089, 11.756], [-7.664, -4.113, 11.822], [-2.651, -9.192, 11.788], [0.595, -8.202, 11.814], [-6.79, -7.117, 11.85], [-0.59, -10.216, 10.14], [2.654, -9.194, 10.14], [-4.718, -8.172, 10.14], [-3.244, -1.022, 10.14], [0.0, 0.0, 10.14], [-3.834, -11.237, 10.14], [-2.359, -4.086, 10.14], [0.885, -3.065, 10.14], [-6.488, -2.043, 10.14], [-1.474, -7.151, 10.14], [1.769, -6.129, 10.14], [-5.603, -5.108, 10.14], [0.59, -8.172, 8.467], [-6.783, -7.151, 8.467], [-3.539, -6.129, 8.467], [1.474, -11.237, 8.467], [-5.898, -10.216, 8.467], [-2.654, -9.194, 8.467], [-1.18, -2.043, 8.467], [-8.552, -1.022, 8.467], [-5.308, 0.0, 8.467], [-0.295, -5.108, 8.467], [-7.667, -4.086, 8.467], [-4.424, -3.065, 8.467], [1.769, -6.129, 7.034], [-5.603, -5.108, 7.034], [-2.359, -4.086, 7.034], [2.654, -9.194, 7.034], [-4.718, -8.172, 7.034], [-1.474, -7.151, 7.034], [0.0, 0.0, 7.034], [-3.834, -11.237, 7.034], [-0.59, -10.216, 7.034], [0.885, -3.065, 7.034], [-6.488, -2.043, 7.034], [-3.244, -1.022, 7.034]]}}, {"contact_thickness": "6 planes", "contact_strains": [0.0343, -0.0341], "area_A2": 130.14, "weight": 0.5, "values": {"electron_barrier_eV": 0.63, "hole_barrier_eV": 0.746, "work_function_of_slab_underside_eV": 3.663, "vacuum_level_change_on_adding_sheet_eV": 0.601, "rigid_work_of_separation_J_per_m2": 1.988, "spacing_between_outer_planes_A": 2.519}, "largest_force_eV_per_A": 0.028, "structure_from_learned_potential": {"cell_A": [[-10.616, 0.0, 0.0], [3.539, -12.259, 0.0], [0.0, 0.0, 28.283]], "symbols": ["Mo", "Te", "Te", "Mo", "Te", "Te", "Mo", "Te", "Te", "Mo", "Te", "Te", "Mo", "Te", "Te", "Mo", "Te", "Te", "Mo", "Te", "Te", "Mo", "Te", "Te", "Mo", "Te", "Te", "Mo", "Te", "Te", "Mo", "Te", "Te", "Mo", "Te", "Te", "Nb", "Nb", "Nb", "Nb", "Nb", "Nb", "Nb", "Nb", "Nb", "Nb", "Nb", "Nb", "Nb", "Nb", "Nb", "Nb", "Nb", "Nb", "Nb", "Nb", "Nb", "Nb", "Nb", "Nb", "Nb", "Nb", "Nb", "Nb", "Nb", "Nb", "Nb", "Nb", "Nb", "Nb", "Nb", "Nb", "Nb", "Nb", "Nb", "Nb", "Nb", "Nb", "Nb", "Nb", "Nb", "Nb", "Nb", "Nb", "Nb", "Nb", "Nb", "Nb", "Nb", "Nb", "Nb", "Nb", "Nb", "Nb", "Nb", "Nb", "Nb", "Nb", "Nb", "Nb", "Nb", "Nb", "Nb", "Nb", "Nb", "Nb", "Nb", "Nb"], "positions_A": [[-9.14, -18.15, 19.416], [-9.103, -16.141, 21.256], [-9.128, -16.072, 17.698], [-10.883, -15.087, 19.501], [-10.85, -13.012, 21.283], [-10.869, -13.012, 17.76], [-12.673, -11.988, 19.51], [-12.691, -9.916, 21.258], [-12.772, -10.047, 17.569], [-5.512, -18.119, 19.329], [-5.559, -16.158, 21.216], [-5.571, -16.051, 17.564], [-7.329, -15.109, 19.464], [-7.293, -13.033, 21.249], [-7.316, -13.026, 17.711], [-9.065, -11.958, 19.486], [-9.089, -9.878, 21.19], [-9.218, -9.997, 17.574], [-10.947, -8.97, 19.418], [-10.842, -6.889, 21.142], [-10.888, -6.925, 17.59], [-2.023, -18.169, 19.356], [-2.077, -16.158, 21.2], [-2.035, -15.99, 17.616], [-3.851, -15.056, 19.445], [-3.824, -13.042, 21.276], [-3.769, -12.959, 17.616], [-5.529, -11.999, 19.475], [-5.611, -9.925, 21.152], [-5.772, -10.168, 16.587], [-7.347, -8.946, 19.334], [-7.33, -6.928, 21.104], [-7.274, -6.942, 17.373], [-3.814, -8.94, 19.44], [-3.832, -6.908, 21.187], [-3.776, -6.964, 17.488], [-6.458, -2.186, 15.157], [-3.311, -0.952, 14.933], [0.026, 0.033, 14.981], [-5.608, -5.388, 15.291], [-2.358, -4.137, 14.929], [0.938, -3.04, 14.92], [-4.668, -8.097, 15.005], [-1.626, -7.053, 15.098], [1.62, -6.068, 15.332], [-3.646, -11.281, 15.146], [-0.49, -10.104, 15.153], [2.678, -8.977, 15.204], [-1.733, -12.265, 13.5], [1.493, -11.19, 13.508], [-5.868, -10.196, 13.484], [-4.45, -3.094, 13.523], [-1.204, -2.043, 13.462], [-8.496, -1.012, 13.513], [-3.566, -6.117, 13.408], [-0.299, -5.113, 13.486], [-7.653, -4.13, 13.576], [-2.611, -9.19, 13.505], [0.571, -8.131, 13.558], [-6.825, -7.134, 13.482], [-0.59, -10.216, 11.862], [2.654, -9.194, 11.862], [-4.718, -8.172, 11.862], [-3.244, -1.022, 11.862], [0.0, 0.0, 11.862], [-3.834, -11.237, 11.862], [-2.359, -4.086, 11.862], [0.885, -3.065, 11.862], [-6.488, -2.043, 11.862], [-1.474, -7.151, 11.862], [1.769, -6.129, 11.862], [-5.603, -5.108, 11.862], [0.59, -8.172, 10.143], [-6.783, -7.151, 10.143], [-3.539, -6.129, 10.143], [1.474, -11.237, 10.143], [-5.898, -10.216, 10.143], [-2.654, -9.194, 10.143], [-1.18, -2.043, 10.143], [-8.552, -1.022, 10.143], [-5.308, 0.0, 10.143], [-0.295, -5.108, 10.143], [-7.667, -4.086, 10.143], [-4.424, -3.065, 10.143], [1.769, -6.129, 8.487], [-5.603, -5.108, 8.487], [-2.359, -4.086, 8.487], [2.654, -9.194, 8.487], [-4.718, -8.172, 8.487], [-1.474, -7.151, 8.487], [0.0, 0.0, 8.487], [-3.834, -11.237, 8.487], [-0.59, -10.216, 8.487], [0.885, -3.065, 8.487], [-6.488, -2.043, 8.487], [-3.244, -1.022, 8.487], [-7.667, -4.086, 7.0], [-4.424, -3.065, 7.0], [-1.18, -2.043, 7.0], [-6.783, -7.151, 7.0], [-3.539, -6.129, 7.0], [-0.295, -5.108, 7.0], [-5.898, -10.216, 7.0], [-2.654, -9.194, 7.0], [0.59, -8.172, 7.0], [-8.552, -1.022, 7.0], [-1.769, -12.259, 7.0], [1.474, -11.237, 7.0]]}, "structure_after_dft": {"cell_A": [[-10.616, 0.0, 0.0], [3.539, -12.259, 0.0], [0.0, 0.0, 28.283]], "symbols": ["Mo", "Te", "Te", "Mo", "Te", "Te", "Mo", "Te", "Te", "Mo", "Te", "Te", "Mo", "Te", "Te", "Mo", "Te", "Te", "Mo", "Te", "Te", "Mo", "Te", "Te", "Mo", "Te", "Te", "Mo", "Te", "Te", "Mo", "Te", "Te", "Mo", "Te", "Te", "Nb", "Nb", "Nb", "Nb", "Nb", "Nb", "Nb", "Nb", "Nb", "Nb", "Nb", "Nb", "Nb", "Nb", "Nb", "Nb", "Nb", "Nb", "Nb", "Nb", "Nb", "Nb", "Nb", "Nb", "Nb", "Nb", "Nb", "Nb", "Nb", "Nb", "Nb", "Nb", "Nb", "Nb", "Nb", "Nb", "Nb", "Nb", "Nb", "Nb", "Nb", "Nb", "Nb", "Nb", "Nb", "Nb", "Nb", "Nb", "Nb", "Nb", "Nb", "Nb", "Nb", "Nb", "Nb", "Nb", "Nb", "Nb", "Nb", "Nb", "Nb", "Nb", "Nb", "Nb", "Nb", "Nb", "Nb", "Nb", "Nb", "Nb", "Nb", "Nb"], "positions_A": [[-9.367, -18.38, 19.447], [-9.314, -16.372, 21.283], [-9.357, -16.339, 17.674], [-11.079, -15.36, 19.499], [-11.039, -13.293, 21.285], [-11.078, -13.293, 17.735], [-12.846, -12.27, 19.525], [-12.878, -10.222, 21.303], [-12.929, -10.341, 17.583], [-5.824, -18.421, 19.42], [-5.785, -16.35, 21.204], [-5.766, -16.325, 17.658], [-7.581, -15.345, 19.447], [-7.458, -13.232, 21.178], [-7.428, -13.173, 17.738], [-9.314, -12.183, 19.48], [-9.366, -10.184, 21.28], [-9.357, -10.221, 17.607], [-11.138, -9.23, 19.448], [-11.142, -7.169, 21.216], [-11.171, -7.182, 17.663], [-2.37, -18.395, 19.434], [-2.259, -16.386, 21.259], [-2.228, -16.305, 17.644], [-3.978, -15.307, 19.455], [-4.012, -13.296, 21.295], [-3.944, -13.199, 17.598], [-5.57, -12.07, 19.501], [-5.877, -10.186, 21.368], [-5.851, -10.248, 16.418], [-7.61, -9.2, 19.522], [-7.625, -7.156, 21.25], [-7.606, -7.208, 17.591], [-4.089, -9.523, 19.5], [-4.09, -7.275, 21.139], [-4.102, -7.348, 17.732], [-6.504, -2.179, 15.085], [-3.162, -0.942, 14.992], [-0.041, -0.106, 14.955], [-5.554, -5.162, 15.023], [-2.335, -4.113, 14.864], [0.864, -3.147, 14.995], [-4.619, -8.119, 14.962], [-1.576, -7.256, 15.013], [1.854, -6.107, 15.187], [-3.653, -11.387, 15.04], [-0.539, -10.195, 15.178], [2.519, -9.082, 15.121], [-1.727, -12.289, 13.472], [1.482, -11.219, 13.467], [-5.889, -10.225, 13.44], [-4.417, -3.059, 13.476], [-1.184, -2.069, 13.415], [-8.543, -1.056, 13.468], [-3.533, -6.123, 13.406], [-0.279, -5.147, 13.478], [-7.66, -4.108, 13.474], [-2.635, -9.228, 13.455], [0.575, -8.153, 13.496], [-6.784, -7.151, 13.462], [-0.59, -10.216, 11.853], [2.654, -9.194, 11.853], [-4.718, -8.172, 11.853], [-3.244, -1.022, 11.853], [0.0, 0.0, 11.853], [-3.834, -11.237, 11.853], [-2.359, -4.086, 11.853], [0.885, -3.065, 11.853], [-6.488, -2.043, 11.853], [-1.474, -7.151, 11.853], [1.769, -6.129, 11.853], [-5.603, -5.108, 11.853], [0.59, -8.172, 10.121], [-6.783, -7.151, 10.121], [-3.539, -6.129, 10.121], [1.474, -11.237, 10.121], [-5.898, -10.216, 10.121], [-2.654, -9.194, 10.121], [-1.18, -2.043, 10.121], [-8.552, -1.022, 10.121], [-5.308, 0.0, 10.121], [-0.295, -5.108, 10.121], [-7.667, -4.086, 10.121], [-4.424, -3.065, 10.121], [1.769, -6.129, 8.489], [-5.603, -5.108, 8.489], [-2.359, -4.086, 8.489], [2.654, -9.194, 8.489], [-4.718, -8.172, 8.489], [-1.474, -7.151, 8.489], [0.0, 0.0, 8.489], [-3.834, -11.237, 8.489], [-0.59, -10.216, 8.489], [0.885, -3.065, 8.489], [-6.488, -2.043, 8.489], [-3.244, -1.022, 8.489], [-7.667, -4.086, 7.028], [-4.424, -3.065, 7.028], [-1.18, -2.043, 7.028], [-6.783, -7.151, 7.028], [-3.539, -6.129, 7.028], [-0.295, -5.108, 7.028], [-5.898, -10.216, 7.028], [-2.654, -9.194, 7.028], [0.59, -8.172, 7.028], [-8.552, -1.022, 7.028], [-1.769, -12.259, 7.028], [1.474, -11.237, 7.028]]}}], "notes_on_the_results": {"notes": ["in the first cell, the atoms of the sheet's lowest plane lie from 1.42 to 2.72 Å over the contact's top plane, and the barriers are means over places that differ by up to 0.25 eV", "in the second cell, the atoms of the sheet's lowest plane lie from 1.38 to 2.70 Å over the contact's top plane, and the barriers are means over places that differ by up to 0.27 eV", "a bond in the sheet has changed by over 10%, so the barriers only say where the free sheet's edges would lie"]}, "run_times": ["starting structure from the learned potential PET-MAD, 2 runs (96 to 108 atoms): 55 to 59 s each on 16 vCPUs (Intel Xeon).", "r²SCAN+rVV10 relaxation in our DFT code, 2 runs (96 to 108 atoms): 1,210 to 2,264 s each on 60 vCPUs (AMD EPYC, Intel Xeon).", "r²SCAN+rVV10 single point in our DFT code, 2 runs (96 to 108 atoms): 137 to 211 s each on 60 vCPUs (AMD EPYC).", "r²SCAN+rVV10 single points on the whole and its two parts in our DFT code, 2 runs (96 to 108 atoms): 322 to 327 s each on 60 vCPUs (AMD EPYC, Intel Xeon)."]}